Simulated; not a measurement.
{"formula": "Ga2Al2As2O9", "space_group": "Pbam", "property": "point defect", "of": {"defect": "Si on Ga's site"}, "method": {"name": "HSE06 supercell at one k-point, with the atoms held where r²SCAN left them after a search in PBEsol, and corrected for its size", "program": "VASP 6.6.1, with our DFT code for the band gap and the permittivities, and pydefect 0.10.1 for the correction"}, "notes": ["Charges from +1 to −1 were calculated, in a supercell of 60 atoms whose images lie 9.6 Å apart. There, at one mean-value k-point, away from Γ, VASP relaxed eleven defect structures with PBEsol, and then, with r²SCAN, the best at each charge that the defect held. A relaxation stops, often at its first step in the second functional, once it is predicted to gain under 4 meV more in the first or 8 meV in the second, and that gain is counted. One that runs out of steps may have up to 50 meV left. The size correction (after Kumagai and Oba) uses a static permittivity of 10.0 to 11.3 by axis.", "Only the nearest neighbours are listed, so longer bonds may be left out.", "The remaining notes are on the crystal's structure and ground state.", "The gap in r²SCAN is typically 20 to 30% too narrow, by our tests."], "caution": "Some of these results are doubtful; see the notes after them.", "values": {"host_band_gap_eV": 5.0, "stable_charges": [1, 0, -1], "transition_levels": [{"charges": "+1/0", "above_valence_band_eV": 3.95, "below_conduction_band_eV": 1.05}, {"charges": "0/-1", "above_valence_band_eV": 3.97, "below_conduction_band_eV": 1.03}]}, "structure": {"cell": {"a": 7.787, "b": 7.935, "c": 5.645}, "sites": [["Ga", "4g", 0.1559, 0.3376, 0], ["Al", "4e", 0, 0, 0.245], ["As", "4h", 0.1892, 0.6851, 0.5], ["O", "2c", 0, 0.5, 0], ["O", "4g", 0.1177, 0.8988, 0], ["O", "4h", 0.1354, 0.9082, 0.5], ["O", "8i", 0.1501, 0.1942, 0.2664]], "relaxed_in": "r²SCAN", "starting_structure": "a guess, made by putting other elements into another crystal's structure, and relaxing or resizing it with learned potentials"}, "ground_state": {"method": "r²SCAN", "program": "our DFT code", "energy_above_hull_meV_per_atom": 0, "magnetic_order": "none"}, "notes_on_the_results": {"notes": ["VASP then ran HSE06 on three of the defect's structures and on the perfect cell, with the atoms held. Those are the states that were stable in r²SCAN or might become so, and the hybrid hasn't tested any other charge. The valence-band top is the perfect cell's highest level, moved by r²SCAN's step from its k-point to the true top, and the gap of 5.0 eV is HSE06's by our DFT code.", "As the Fermi level rises through the gap, the defect's charge goes from +1 to 0, then −1. (+1/0) lies 3.95 eV above the valence-band top and 1.05 eV below the conduction-band bottom. (0/−1) lies 3.97 eV above the valence-band top and 1.03 eV below the conduction-band bottom.", "Counting from the valence-band top, the study from r²SCAN's energies, in the same gap, has (+1/0) at 3.33 eV; (0/−1) unsettled at 4.35 eV. That study's energy at a charge of 0 isn't plain r²SCAN's, whose self-interaction tends to spread a carrier. The trapped electron's energy is taken from its orbital, as calculated in the same structure without that carrier.", "At a charge of +1, it has 4 O at 1.61 to 1.69 Å, where Ga had 4 O at 1.77 to 1.89 Å. At a charge of 0, with one unpaired electron and 70% of the atoms' spin on one As, it has 4 O at 1.60 to 1.71 Å, where Ga had 4 O at 1.77 to 1.89 Å. At a charge of −1, it has 4 O at 1.59 to 1.71 Å, where Ga had 4 O at 1.77 to 1.89 Å, and one O atom has moved 0.7 Å off its site.", "With self-interaction taken out, the study in r²SCAN traps an electron 1.67 eV from the conduction-band bottom, at a charge of 0. Methods can differ by half an eV or more on such a carrier, even on one structure.", "The charge 0 is stable by only 0.01 eV, which is within this method's error, so it may not be stable at all. In the study in r²SCAN, the last electron at a charge of −1 is bound hardly more deeply, if at all, than one that traps itself in the perfect crystal, which gains 0.58 eV with its self-interaction avoided. So it may belong or pass to the host, and that charge may not be stable. HSE06 often makes so wide a gap too narrow, by a few tenths of an eV or, in the widest, by over 2 eV, so levels may lie further from one edge or both than is given, and one just inside the true gap may be missed."], "on_the_method": {"known_error": "Twenty donors' levels were 0.13 eV from measured ones on average, but the eight deeper than 0.1 eV were 0.3 off and the worst 1.2."}}, "run_times": {"this_property": ["Our DFT code, r²SCAN single point (30 atoms, 24 k-points): 20 s on 4 vCPUs (Intel Xeon).", "Our DFT code, HSE06 single point with band energies (30 atoms, 16 k-points, bands at 2 k-points): 2.4 min on 16 vCPUs (Intel Xeon).", "Our DFT code, r²SCAN single point with band energies (30 atoms, 54 k-points, bands at 4 k-points): 34 s on 4 vCPUs (Intel Xeon).", "Our DFT code, r²SCAN DFPT Γ-point phonons, permittivity and Born charges with their ground state (30 atoms, 24 k-points, further k-points of its own for the field's response): 80 s on 16 vCPUs (Intel Xeon).", "pydefect, finite-size charge corrections, 18 runs: 2 to 3 s each on 4 vCPUs, summing to 41 s.", "Its runs, timed or not, include those on the perfect crystal, and the semilocal search for the defect's structures."]}}